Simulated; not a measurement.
{"formula": "Cr5Ge3", "space_group": "I4/mcm", "property": "shifts of the vibrations at Γ with pressure", "method": {"name": "harmonic modes at Γ, from force constants by displacements in r²SCAN, in cells with 2% less and more volume, with the shape and atoms relaxed, in the same magnetic order", "program": "The DFT code, with our own scripts for the modes and their slopes", "known_error": "In our only test on a metal, Sb, the slope was nearly twice the measured one, while in 14 insulators without moments, half of 62 measured slopes, all under 10 cm⁻¹ per GPa, were met within 0.4."}, "notes": ["A Grüneisen parameter is −d ln ν/d ln V, and a slope is that times the frequency over the bulk modulus, both at zero pressure and 0 K.", "In our tests, two codes' Grüneisen parameters differed by up to 0.15 for lines above 170 cm⁻¹, and mostly by up to 0.4 for those from 90 to 150, and none under 90 was compared. For a line near 90 cm⁻¹ that pressure softens fast, they were −5.9 and −4.4.", "In our tests on 20 non-magnetic metals in r²SCAN, 1.5 times the k-points along each axis changed the highest line's Grüneisen parameter by 3% or less in 18, and by 10 and 14% in the other two.", "The magnetic order lowers the symmetry, and so splits some lines. Their means are given.", "The k-points can move a metal's low modes far: in our tests a denser mesh raised one by half in one metal, and made a large imaginary one real in another.", "The remaining notes are on the crystal's structure and ground state.", "r²SCAN can give a metal moments that are too large, or that the real one lacks, and can choose the wrong order.", "r²SCAN's large moments on Cr made several metals' volumes over 5% too large in our tests."], "caution": "Some of these results are doubtful; see the notes after them.", "structure": {"cell": {"a": 9.737, "c": 4.964}, "sites": [["Cr", "4b", 0, 0.5, 0.25], ["Cr", "16k", 0.0761, 0.2319, 0], ["Ge", "4a", 0, 0, 0.25], ["Ge", "8h", 0.1668, 0.6668, 0]], "relaxed_in": "r²SCAN", "starting_structure": "a calculated one from the Materials Project"}, "values": {"highest_mode_slope_cm-1_per_GPa": 5.4, "highest_mode_gruneisen_parameter": 1.59, "least_gruneisen_parameter_of_modes_from_50_cm-1": 0.7, "modes": [{"frequency_cm-1": 95, "symmetry": "Eg", "allowed_in": "Raman", "gruneisen_parameter": 1.1, "slope_cm-1_per_GPa": 1.3, "kinetic_energy_and_motion": "Cr 55%, Ge 45%"}, {"frequency_cm-1": 100, "symmetry": "B1g", "allowed_in": "Raman", "gruneisen_parameter": 0.8, "slope_cm-1_per_GPa": 1.0, "kinetic_energy_and_motion": "Cr 53%, Ge 47%"}, {"frequency_cm-1": 110, "symmetry": "A2u", "allowed_in": "infrared", "gruneisen_parameter": 1.7, "slope_cm-1_per_GPa": 2.4, "kinetic_energy_and_motion": "Ge 87%"}, {"frequency_cm-1": 111, "symmetry": "B1u", "allowed_in": "neither Raman nor infrared", "gruneisen_parameter": 1.0, "slope_cm-1_per_GPa": 1.4, "kinetic_energy_and_motion": "Ge 74%, Cr 26%"}, {"frequency_cm-1": 113, "symmetry": "Eu", "allowed_in": "infrared", "gruneisen_parameter": 1.0, "slope_cm-1_per_GPa": 1.4, "kinetic_energy_and_motion": "Ge 52%, Cr 48%"}, {"frequency_cm-1": 114, "symmetry": "Eg", "allowed_in": "Raman", "gruneisen_parameter": 2.0, "slope_cm-1_per_GPa": 2.8, "kinetic_energy_and_motion": "Cr 53%, Ge 47%"}, {"frequency_cm-1": 130, "symmetry": "A2g", "allowed_in": "neither Raman nor infrared", "gruneisen_parameter": 2.4, "slope_cm-1_per_GPa": 3.9, "kinetic_energy_and_motion": "Cr 83%, Ge 17%"}, {"frequency_cm-1": 130, "symmetry": "A1g", "allowed_in": "Raman", "gruneisen_parameter": 1.2, "slope_cm-1_per_GPa": 1.9, "kinetic_energy_and_motion": "Cr 52%, Ge 48%"}, {"frequency_cm-1": 132, "symmetry": "B2u", "allowed_in": "neither Raman nor infrared", "gruneisen_parameter": 2.7, "slope_cm-1_per_GPa": 4.4, "kinetic_energy_and_motion": "Cr 100%"}, {"frequency_cm-1": 138, "symmetry": "Eg", "allowed_in": "Raman", "gruneisen_parameter": 1.8, "slope_cm-1_per_GPa": 3.0, "kinetic_energy_and_motion": "Cr 56%, Ge 44%"}, {"frequency_cm-1": 142, "symmetry": "Eu", "allowed_in": "infrared", "gruneisen_parameter": 1.4, "slope_cm-1_per_GPa": 2.5, "kinetic_energy_and_motion": "Ge 52%, Cr 48%"}, {"frequency_cm-1": 152, "symmetry": "B1g", "allowed_in": "Raman", "gruneisen_parameter": 1.7, "slope_cm-1_per_GPa": 3.2, "kinetic_energy_and_motion": "Cr 96%"}, {"frequency_cm-1": 156, "symmetry": "A2u", "allowed_in": "infrared", "gruneisen_parameter": 1.6, "slope_cm-1_per_GPa": 3.2, "kinetic_energy_and_motion": "Cr 80%, Ge 20%"}, {"frequency_cm-1": 160, "symmetry": "A2g", "allowed_in": "neither Raman nor infrared", "gruneisen_parameter": 1.6, "slope_cm-1_per_GPa": 3.1, "kinetic_energy_and_motion": "Cr 67%, Ge 33%"}, {"frequency_cm-1": 167, "symmetry": "A1u", "allowed_in": "neither Raman nor infrared", "gruneisen_parameter": 2.3, "slope_cm-1_per_GPa": 4.8, "kinetic_energy_and_motion": "Cr 100%"}, {"frequency_cm-1": 167, "symmetry": "Eu", "allowed_in": "infrared", "gruneisen_parameter": 2.2, "slope_cm-1_per_GPa": 4.5, "kinetic_energy_and_motion": "Cr 91%"}, {"frequency_cm-1": 168, "symmetry": "B1u", "allowed_in": "neither Raman nor infrared", "gruneisen_parameter": 2.5, "slope_cm-1_per_GPa": 5.2, "kinetic_energy_and_motion": "Cr 74%, Ge 26%; stretches Cr–Ge"}, {"frequency_cm-1": 169, "symmetry": "B2g", "allowed_in": "Raman", "gruneisen_parameter": 0.7, "slope_cm-1_per_GPa": 1.4, "kinetic_energy_and_motion": "Ge 60%, Cr 40%"}, {"frequency_cm-1": 177, "symmetry": "A2u", "allowed_in": "infrared", "gruneisen_parameter": 1.43, "slope_cm-1_per_GPa": 3.1, "kinetic_energy_and_motion": "Cr 53%, Ge 47%; stretches Cr–Ge"}, {"frequency_cm-1": 178, "symmetry": "B2g", "allowed_in": "Raman", "gruneisen_parameter": 1.63, "slope_cm-1_per_GPa": 3.6, "kinetic_energy_and_motion": "Cr 97%"}, {"frequency_cm-1": 184, "symmetry": "Eg", "allowed_in": "Raman", "gruneisen_parameter": 1.76, "slope_cm-1_per_GPa": 4.0, "kinetic_energy_and_motion": "Cr 64%, Ge 36%"}, {"frequency_cm-1": 199, "symmetry": "A1g", "allowed_in": "Raman", "gruneisen_parameter": 1.72, "slope_cm-1_per_GPa": 4.2, "kinetic_energy_and_motion": "Cr 98%"}, {"frequency_cm-1": 200, "symmetry": "Eu", "allowed_in": "infrared", "gruneisen_parameter": 1.6, "slope_cm-1_per_GPa": 4.0, "kinetic_energy_and_motion": "Cr 97%"}, {"frequency_cm-1": 211, "symmetry": "Eg", "allowed_in": "Raman", "gruneisen_parameter": 1.98, "slope_cm-1_per_GPa": 5.2, "kinetic_energy_and_motion": "Cr 72%, Ge 28%; stretches Cr–Ge"}, {"frequency_cm-1": 216, "symmetry": "Eu", "allowed_in": "infrared", "gruneisen_parameter": 1.74, "slope_cm-1_per_GPa": 4.7, "kinetic_energy_and_motion": "Ge 50%, Cr 50%; stretches Cr–Ge"}, {"frequency_cm-1": 218, "symmetry": "A2g", "allowed_in": "neither Raman nor infrared", "gruneisen_parameter": 1.42, "slope_cm-1_per_GPa": 3.8, "kinetic_energy_and_motion": "Ge 51%, Cr 49%; stretches Cr–Ge"}, {"frequency_cm-1": 228, "symmetry": "B2g", "allowed_in": "Raman", "gruneisen_parameter": 1.46, "slope_cm-1_per_GPa": 4.1, "kinetic_energy_and_motion": "Cr 92%"}, {"frequency_cm-1": 231, "symmetry": "Eu", "allowed_in": "infrared", "gruneisen_parameter": 1.65, "slope_cm-1_per_GPa": 4.7, "kinetic_energy_and_motion": "Cr 58%, Ge 42%; stretches Cr–Ge"}, {"frequency_cm-1": 247, "symmetry": "B1g", "allowed_in": "Raman", "gruneisen_parameter": 1.4, "slope_cm-1_per_GPa": 4.3, "kinetic_energy_and_motion": "Cr 51%, Ge 49%; stretches Cr–Ge"}, {"frequency_cm-1": 257, "symmetry": "A2g", "allowed_in": "neither Raman nor infrared", "gruneisen_parameter": 2.59, "slope_cm-1_per_GPa": 8.3, "kinetic_energy_and_motion": "Ge 99%; stretches Ge–Ge"}, {"frequency_cm-1": 262, "symmetry": "A1g", "allowed_in": "Raman", "gruneisen_parameter": 1.55, "slope_cm-1_per_GPa": 5.0, "kinetic_energy_and_motion": "Cr 50%, Ge 50%; stretches Cr–Ge"}, {"frequency_cm-1": 267, "symmetry": "B2g", "allowed_in": "Raman", "gruneisen_parameter": 1.42, "slope_cm-1_per_GPa": 4.7, "kinetic_energy_and_motion": "Cr 70%, Ge 30%"}, {"frequency_cm-1": 273, "symmetry": "Eu", "allowed_in": "infrared", "gruneisen_parameter": 1.59, "slope_cm-1_per_GPa": 5.4, "kinetic_energy_and_motion": "Cr 54%, Ge 46%; stretches Cr–Ge"}], "bulk_modulus_GPa": 81, "percent_change_of_axes_for_1_percent_of_volume": {"a": 0.3, "c": 0.39}}, "ground_state": {"method": "r²SCAN", "program": "dft", "energy_above_hull_meV_per_atom": 0, "magnetic_order": "antiferromagnetic"}, "notes_on_the_results": {"notes": ["If it's really a metal, free electrons largely hide the infrared lines.", "A separate calculation of its harmonic spectrum, by frozen waves, found no imaginary mode at its own wavevectors.", "The remaining notes are on the crystal's structure and ground state.", "In its magnetic order, a distortion shifts atoms by up to 0.08 Å, which is averaged out in the structure that is given."]}, "run_times": {"this_property": ["r²SCAN relaxation in a fixed cell, 5 runs (16 atoms, 360 k-points, spin-polarised): from 29 s (1 step) to 62 s (4 steps) on 16 vCPUs (AMD EPYC), summing to 3.6 min.", "r²SCAN finite-difference Γ-point phonons with their ground state, 3 runs (16 atoms, 360 k-points, spin-polarised): 42 to 53 min each on 16 vCPUs (AMD EPYC), summing to 2.4 h.", "Together these used 39 vCPU-hours."]}}